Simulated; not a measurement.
{"formula": "Y2Pt3In5", "space_group": "Cmc2_1", "property": "Bader charges", "method": {"name": "r²SCAN, with Bader's analysis of the density", "program": "our DFT code", "known_error": "In our tests on over 100 crystals, our DFT code's and VASP's mean charges of an element differed by 0.01 e in the median, and by about 0.3 e at most, in perchlorates, where our DFT code's match a calculation with all the electrons."}, "notes": ["Sites are numbered by element in the order of the structure's list, and are given only where an element's atoms differ by 0.05 e or more.", "A Bader charge is not an oxidation state: in a salt it's usually smaller, and in an alloy it also counts how the atoms share the space.", "Our own script averages the atoms' charges, and gives any maximum of the density on a bond between two like atoms of a non-metal or metalloid to those atoms.", "Electrons between the atoms, as in an electride, count as an atom's unless the density has a maximum there.", "The values leave out spin–orbit coupling."], "values": {"mean_charges_e": {"Y": 1.73, "Pt": -1.64, "In": 0.29}, "charges_of_unlike_sites_e": {"Y1": 1.77, "Y2": 1.69, "Pt1": -1.67, "Pt2": -1.52, "Pt3": -1.72, "In1": 0.16, "In2": 0.16, "In3": 0.4, "In4": 0.47, "In5": 0.25}, "mean_basin_volumes_Å3": {"Y": 16.1, "Pt": 26.7, "In": 20.5}}, "structure": {"cell": {"a": 4.454, "b": 26.557, "c": 7.274}, "sites": [["Y", "4a", 0, 0.0223, 0], ["Y", "4a", 0, 0.325, 0.0817], ["Pt", "4a", 0, 0.1093, 0.7595], ["Pt", "4a", 0, 0.2722, 0.5868], ["Pt", "4a", 0, 0.455, 0.7814], ["In", "4a", 0, 0.0985, 0.3746], ["In", "4a", 0, 0.2078, 0.291], ["In", "4a", 0, 0.2067, 0.8791], ["In", "4a", 0, 0.3765, 0.5237], ["In", "4a", 0, 0.4474, 0.1676]], "relaxed_in": "r²SCAN", "starting_structure": "a calculated one from the Alexandria database"}, "ground_state": {"method": "r²SCAN", "program": "our DFT code", "energy_above_hull_meV_per_atom": 17, "magnetic_order": "none"}, "run_times": {"this_property": ["Our DFT code, r²SCAN single point with Bader charges (20 atoms, 288 k-points): 88 s on 16 vCPUs (Intel Xeon)."]}}